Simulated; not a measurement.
{"material": "amorphous Ga₁O₁.₂₉N₀.₁₄ on GaAs", "family": "amorphous insulators on silicon, germanium and other cubic channels", "design": {"channel": "GaAs", "host": "Ga", "guest": null, "share": 0.2, "nitrogen": 0.1}, "what": "one periodic stack of amorphous Ga₁O₁.₂₉N₀.₁₄ and GaAs(001), with two interfaces", "formula": "Ga113As40N11O93", "method": "A stack is periodic, with two abrupt interfaces on GaAs(001), and has no native oxide, interlayer, hydrogen or fixed charge. Both of the channel's faces end in Ga. The insulator has just enough extra anions to take the electrons of the faces' cut bonds. The insulator was melted and quenched between the faces by the learned potential PET-MAD, with every mass set to 25 u, under restraints that keep the channel whole, its back bonds free of anions, the anions apart and the film unpolarised. Then r²SCAN relaxed it for up to about eight steps at one k-point, with the channel's inner planes held, and lined up the two sides by the potentials at their atoms. The insulator's edges are medians over 6 cells of the glass alone, which PET-MAD quenched and r²SCAN relaxed. They are from PBE0 with 1/ε∞ of exact exchange, in one snapshot of PET-MAD's zero-point and 300 K vibrations. The channel's edges are HSE06's at r²SCAN's lattice, with the valence edge raised as spin–orbit coupling raises r²SCAN's. The code is our DFT code, but for the channel's lattice and spin–orbit shift and the glass's ε∞, which are VASP's.", "check_against_measurements": {"summary": "This method failed its check, against internal photoemission from one group on 12 channels and photoemission from seven groups on silicon. Between channels, a change in the insulator's conduction edge over the channel's valence edge was 0.68 eV off (root mean square), where 0.5 was allowed and predicting no change gives 0.70. A change of insulator was 0.69 eV off for electrons, against 0.64, and 0.87 for holes, against 0.92. Without silica, both were about twice as far off as predicting no change. Against internal photoemission, the conduction edges of insulators other than silica lay 0.5 eV too low on silicon, on average, and 0.5 eV too high on germanium. Barriers for holes were 0.7 eV too high on average, and Al₂O₃'s and HfO₂'s on silicon 0.9 to 2.3 eV too high. Nine of the alloy channels weren't compared, SiGe among them. The channel's gap, which the barrier for electrons subtracts, is unchecked, as are the density, the permittivity and the bonds.", "properties": {}}, "caveats": ["The potential feels no long-range field, and it sets where the ions near the interface end up, and so the interface's dipole. Melting eight pairs again in r²SCAN moved their mean barriers by up to 0.7 eV, and the standard errors leave that out.", "A stack has a gap if r²SCAN gives it over 0.3 eV at its one k-point. The others are averaged in, and the mean is unsound if they are the majority.", "By our own rule, a cell is partly crystallised if its cations' strongest Bragg peak is over half a perfect crystal's. Glassy ones have 0.15 to 0.4 of it, and some lie between.", "The hybrid's gaps of these glasses can miss those of real films by about 2 eV either way. Silica's is 9.9 eV against a measured 8.9 (Afanas'ev and Stesmans, 2000)."], "this_stack": {"electron_barrier_ev": -0.249, "hole_barrier_ev": 3.304, "r2scan_gap_at_one_k_point_ev": 0.926}, "mean_of_all_stacks": {"electron_barrier_ev": -0.287, "hole_barrier_ev": 3.343, "percent_with_a_gap": 100.0}, "partly_crystallised": false, "strongest_bragg_peak_of_the_cations": 0.127, "mean_atom_of_the_channel_faces": {"bonds_to_insulator_anions": 2.0, "bonds_to_insulator_cations": 0.312, "bonds_along_the_face": 0.0, "share_with_under_four_bonds": 0.0}, "largest_force_left_ev_angstrom": 0.073, "quench_ps": 14.4, "structure_from_learned_potential": {"lattice_angstrom": [[11.336, 0.0, 0.0], [0.0, 11.336, 0.0], [0.0, 0.0, 32.442]], "sites_fractional": [["Ga", 0.9829, 0.9737, 0.44], ["Ga", 0.2725, 0.2775, 0.4347], ["Ga", 0.0435, 0.523, 0.4435], ["Ga", 0.2399, 0.7366, 0.4457], ["Ga", 0.5176, 0.0181, 0.4417], ["Ga", 0.7496, 0.2328, 0.4405], ["Ga", 0.4909, 0.4765, 0.4299], ["Ga", 0.7715, 0.7607, 0.4281], ["As", 0.1341, 0.3869, 0.3922], ["As", 0.3778, 0.1234, 0.3961], ["As", 0.1303, 0.8715, 0.397], ["As", 0.3754, 0.6285, 0.3954], ["As", 0.6391, 0.3673, 0.3929], ["As", 0.882, 0.1213, 0.3956], ["As", 0.6229, 0.8796, 0.3947], ["As", 0.8886, 0.6167, 0.3931], ["Ga", 0.006, 0.2541, 0.3516], ["Ga", 0.2493, 0.9993, 0.3518], ["Ga", 0.0023, 0.7525, 0.3507], ["Ga", 0.2552, 0.5059, 0.3486], ["Ga", 0.5025, 0.248, 0.3505], ["Ga", 0.7521, 0.003, 0.3501], ["Ga", 0.4998, 0.7499, 0.3506], ["Ga", 0.756, 0.5019, 0.3497], ["As", 0.125, 0.125, 0.3058], ["As", 0.375, 0.375, 0.3058], ["As", 0.125, 0.625, 0.3058], ["As", 0.375, 0.875, 0.3058], ["As", 0.625, 0.125, 0.3058], ["As", 0.875, 0.375, 0.3058], ["As", 0.625, 0.625, 0.3058], ["As", 0.875, 0.875, 0.3058], ["Ga", 0.0, 0.0, 0.2621], ["Ga", 0.25, 0.25, 0.2621], ["Ga", 0.0, 0.5, 0.2621], ["Ga", 0.25, 0.75, 0.2621], ["Ga", 0.5, 0.0, 0.2621], ["Ga", 0.75, 0.25, 0.2621], ["Ga", 0.5, 0.5, 0.2621], ["Ga", 0.75, 0.75, 0.2621], ["As", 0.125, 0.375, 0.2184], ["As", 0.375, 0.125, 0.2184], ["As", 0.125, 0.875, 0.2184], ["As", 0.375, 0.625, 0.2184], ["As", 0.625, 0.375, 0.2184], ["As", 0.875, 0.125, 0.2184], ["As", 0.625, 0.875, 0.2184], ["As", 0.875, 0.625, 0.2184], ["Ga", 0.0, 0.25, 0.1747], ["Ga", 0.25, 0.0, 0.1747], ["Ga", 0.0, 0.75, 0.1747], ["Ga", 0.25, 0.5, 0.1747], ["Ga", 0.5, 0.25, 0.1747], ["Ga", 0.75, 0.0, 0.1747], ["Ga", 0.5, 0.75, 0.1747], ["Ga", 0.75, 0.5, 0.1747], ["As", 0.125, 0.125, 0.131], ["As", 0.375, 0.375, 0.131], ["As", 0.125, 0.625, 0.131], ["As", 0.375, 0.875, 0.131], ["As", 0.625, 0.125, 0.131], ["As", 0.875, 0.375, 0.131], ["As", 0.625, 0.625, 0.131], ["As", 0.875, 0.875, 0.131], ["Ga", 0.9985, 0.9993, 0.0856], ["Ga", 0.2585, 0.2456, 0.087], ["Ga", 0.0013, 0.4993, 0.0877], ["Ga", 0.2527, 0.7501, 0.0868], ["Ga", 0.5036, 0.995, 0.0887], ["Ga", 0.7531, 0.2493, 0.0851], ["Ga", 0.5038, 0.4932, 0.0876], ["Ga", 0.7488, 0.7576, 0.0879], ["As", 0.1309, 0.3722, 0.0459], ["As", 0.3948, 0.123, 0.0449], ["As", 0.1266, 0.8739, 0.0425], ["As", 0.3863, 0.6241, 0.0443], ["As", 0.6255, 0.3713, 0.0419], ["As", 0.8762, 0.1242, 0.0377], ["As", 0.6263, 0.8822, 0.0411], ["As", 0.8751, 0.6324, 0.0484], ["Ga", 0.0296, 0.235, 0.9994], ["Ga", 0.2536, 0.01, 0.0058], ["Ga", 0.011, 0.7296, 0.0025], ["Ga", 0.2449, 0.5116, 0.0048], ["Ga", 0.5093, 0.2465, 0.9936], ["Ga", 0.7223, 0.0269, 0.9925], ["Ga", 0.5424, 0.7164, 0.0024], ["Ga", 0.7556, 0.5067, 0.0056], ["O", 0.9485, 0.6437, 0.5307], ["Ga", 0.0546, 0.9419, 0.5418], ["Ga", 0.974, 0.5877, 0.7262], ["O", 0.1277, 0.7979, 0.5454], ["N", 0.3269, 0.6141, 0.7816], ["Ga", 0.4, 0.4285, 0.9196], ["Ga", 0.4389, 0.7527, 0.7692], ["Ga", 0.8772, 0.5859, 0.5786], ["N", 0.2171, 0.7498, 0.9127], ["O", 0.3117, 0.4038, 0.8696], ["O", 0.151, 0.2497, 0.7023], ["Ga", 0.3248, 0.0333, 0.9049], ["O", 0.9428, 0.8361, 0.878], ["Ga", 0.8704, 0.7687, 0.508], ["Ga", 0.2271, 0.0976, 0.6942], ["N", 0.0739, 0.1941, 0.8524], ["Ga", 0.362, 0.8116, 0.9279], ["O", 0.4576, 0.4196, 0.7797], ["Ga", 0.9763, 0.4989, 0.8153], ["O", 0.3972, 0.3641, 0.4589], ["O", 0.3208, 0.0993, 0.6448], ["Ga", 0.6293, 0.6175, 0.5088], ["Ga", 0.6117, 0.15, 0.8185], ["N", 0.5235, 0.5975, 0.622], ["Ga", 0.7391, 0.39, 0.8592], ["O", 0.2033, 0.9683, 0.8747], ["O", 0.1137, 0.5513, 0.6946], ["Ga", 0.6435, 0.6787, 0.5898], ["Ga", 0.2379, 0.2541, 0.9519], ["O", 0.8925, 0.8783, 0.5499], ["Ga", 0.121, 0.624, 0.5283], ["Ga", 0.9682, 0.0507, 0.6333], ["Ga", 0.3865, 0.0136, 0.7627], ["Ga", 0.8807, 0.1363, 0.5185], ["O", 0.6428, 0.1608, 0.9635], ["Ga", 0.9138, 0.6827, 0.9039], ["O", 0.7224, 0.5809, 0.553], ["O", 0.2635, 0.2114, 0.5718], ["O", 0.9891, 0.0286, 0.4955], ["Ga", 0.2557, 0.0546, 0.5924], ["O", 0.7939, 0.6759, 0.6173], ["O", 0.6361, 0.1238, 0.4594], ["Ga", 0.1558, 0.6108, 0.932], ["O", 0.848, 0.9312, 0.6327], ["N", 0.3943, 0.8795, 0.806], ["O", 0.8802, 0.4235, 0.9859], ["O", 0.5358, 0.4989, 0.9053], ["O", 0.5841, 0.6543, 0.769], ["Ga", 0.8269, 0.7811, 0.6588], ["O", 0.6543, 0.6134, 0.9784], ["O", 0.9396, 0.9608, 0.8039], ["Ga", 0.6169, 0.9331, 0.703], ["O", 0.649, 0.9881, 0.8273], ["Ga", 0.0869, 0.6717, 0.6551], ["Ga", 0.7679, 0.4205, 0.706], ["Ga", 0.3262, 0.8334, 0.6815], ["O", 0.7238, 0.4021, 0.6504], ["Ga", 0.78, 0.9707, 0.7895], ["Ga", 0.4975, 0.9176, 0.6017], ["O", 0.6405, 0.8468, 0.5867], ["O", 0.3363, 0.8362, 0.4733], ["Ga", 0.0576, 0.0955, 0.8064], ["O", 0.4912, 0.7359, 0.9475], ["Ga", 0.8796, 0.9473, 0.9203], ["O", 0.8078, 0.58, 0.7181], ["Ga", 0.8648, 0.3224, 0.6237], ["O", 0.5484, 0.0684, 0.6045], ["O", 0.9636, 0.733, 0.6844], ["Ga", 0.1037, 0.8677, 0.9062], ["O", 0.6756, 0.5167, 0.8316], ["O", 0.0332, 0.0019, 0.9301], ["Ga", 0.9621, 0.7937, 0.8127], ["Ga", 0.4176, 0.5891, 0.5734], ["O", 0.1205, 0.6144, 0.9893], ["O", 0.0346, 0.6035, 0.6076], ["O", 0.9042, 0.6407, 0.8374], ["Ga", 0.6046, 0.12, 0.5171], ["O", 0.9855, 0.1863, 0.7672], ["O", 0.2922, 0.1867, 0.9005], ["O", 0.1754, 0.2556, 0.4769], ["O", 0.0494, 0.0634, 0.6821], ["O", 0.4715, 0.3102, 0.6355], ["O", 0.2586, 0.3146, 0.7993], ["N", 0.145, 0.6262, 0.4712], ["O", 0.7028, 0.3869, 0.7571], ["Ga", 0.9448, 0.4094, 0.9356], ["Ga", 0.3023, 0.4708, 0.8166], ["O", 0.2703, 0.504, 0.9469], ["Ga", 0.8637, 0.3024, 0.7741], ["Ga", 0.9986, 0.2006, 0.7101], ["O", 0.7248, 0.7237, 0.4832], ["O", 0.9689, 0.772, 0.9496], ["Ga", 0.0165, 0.1554, 0.9035], ["O", 0.2149, 0.7708, 0.6436], ["Ga", 0.1826, 0.3993, 0.6837], ["Ga", 0.3935, 0.5318, 0.7324], ["N", 0.8436, 0.2655, 0.71], ["O", 0.1349, 0.527, 0.8232], ["O", 0.8091, 0.2559, 0.4922], ["Ga", 0.3446, 0.9345, 0.5159], ["Ga", 0.489, 0.1469, 0.6484], ["O", 0.2651, 0.636, 0.5684], ["Ga", 0.7294, 0.6739, 0.8407], ["O", 0.4673, 0.1524, 0.794], ["O", 0.0059, 0.2263, 0.5411], ["Ga", 0.5245, 0.8844, 0.8448], ["O", 0.36, 0.1465, 0.7269], ["O", 0.1729, 0.1429, 0.9884], ["O", 0.205, 0.0366, 0.7901], ["O", 0.089, 0.0106, 0.5954], ["O", 0.753, 0.9246, 0.9512], ["Ga", 0.1617, 0.19, 0.525], ["O", 0.4856, 0.009, 0.4997], ["O", 0.7584, 0.6427, 0.8992], ["N", 0.348, 0.9134, 0.5758], ["O", 0.8639, 0.1641, 0.6167], ["O", 0.3191, 0.3993, 0.7161], ["Ga", 0.4759, 0.3712, 0.5097], ["N", 0.6793, 0.7788, 0.6906], ["O", 0.7975, 0.3596, 0.9111], ["O", 0.4444, 0.9286, 0.8926], ["O", 0.8757, 0.3707, 0.828], ["O", 0.0235, 0.6919, 0.7663], ["O", 0.2046, 0.0295, 0.527], ["O", 0.2676, 0.9441, 0.715], ["Ga", 0.0874, 0.4467, 0.6019], ["Ga", 0.3451, 0.3319, 0.5975], ["Ga", 0.6049, 0.6351, 0.9209], ["O", 0.1296, 0.7909, 0.8233], ["O", 0.9382, 0.4438, 0.474], ["O", 0.4032, 0.4332, 0.557], ["O", 0.6497, 0.2465, 0.8639], ["Ga", 0.3742, 0.2757, 0.7615], ["Ga", 0.7704, 0.9463, 0.5815], ["Ga", 0.7318, 0.1476, 0.7225], ["Ga", 0.1692, 0.6613, 0.791], ["O", 0.8929, 0.8431, 0.457], ["O", 0.2359, 0.4194, 0.6281], ["Ga", 0.6024, 0.49, 0.7816], ["O", 0.5163, 0.6839, 0.543], ["N", 0.3907, 0.3147, 0.9624], ["O", 0.7448, 0.0639, 0.542], ["O", 0.0102, 0.3699, 0.6449], ["O", 0.593, 0.7449, 0.8595], ["O", 0.1056, 0.4563, 0.5454], ["Ga", 0.9642, 0.3815, 0.5233], ["O", 0.3177, 0.9562, 0.9563], ["O", 0.7566, 0.9853, 0.7323], ["Ga", 0.2227, 0.262, 0.853], ["O", 0.599, 0.0995, 0.6899], ["O", 0.7822, 0.7847, 0.7907], ["Ga", 0.7224, 0.7081, 0.7421], ["O", 0.4712, 0.8505, 0.6541], ["O", 0.7427, 0.1629, 0.783], ["O", 0.3976, 0.7013, 0.7095], ["O", 0.5416, 0.5218, 0.7], ["Ga", 0.7259, 0.2069, 0.916], ["Ga", 0.5626, 0.4471, 0.6476], ["Ga", 0.2392, 0.91, 0.8236], ["N", 0.0569, 0.2828, 0.9422], ["O", 0.5028, 0.9027, 0.7405], ["Ga", 0.5358, 0.6873, 0.6736], ["O", 0.0103, 0.5476, 0.9113], ["O", 0.9627, 0.4495, 0.7602], ["O", 0.887, 0.4187, 0.5756], ["Ga", 0.2414, 0.7873, 0.586], ["O", 0.5608, 0.4945, 0.4831], ["O", 0.5391, 0.2508, 0.5362], ["O", 0.8512, 0.1104, 0.9034]]}, "structure_after_r2scan": {"lattice_angstrom": [[11.336, 0.0, 0.0], [0.0, 11.336, 0.0], [0.0, 0.0, 32.442]], "sites_fractional": [["Ga", 0.9721, 0.972, 0.4388], ["Ga", 0.2599, 0.2735, 0.4327], ["Ga", 0.0302, 0.5206, 0.4414], ["Ga", 0.2279, 0.732, 0.445], ["Ga", 0.5094, 0.0197, 0.4404], ["Ga", 0.7399, 0.2361, 0.441], ["Ga", 0.4783, 0.4731, 0.4283], ["Ga", 0.7614, 0.7595, 0.4257], ["As", 0.1264, 0.3868, 0.3909], ["As", 0.371, 0.1228, 0.395], ["As", 0.1234, 0.871, 0.3969], ["As", 0.3687, 0.6285, 0.3951], ["As", 0.6318, 0.368, 0.3928], ["As", 0.8751, 0.1238, 0.3961], ["As", 0.6161, 0.8815, 0.3936], ["As", 0.882, 0.6169, 0.392], ["Ga", 0.0026, 0.252, 0.3509], ["Ga", 0.2457, 0.996, 0.3513], ["Ga", 0.9998, 0.751, 0.3501], ["Ga", 0.2524, 0.5038, 0.3482], ["Ga", 0.4991, 0.2457, 0.35], ["Ga", 0.7501, 0.0025, 0.35], ["Ga", 0.4965, 0.7475, 0.3501], ["Ga", 0.7525, 0.4997, 0.3491], ["As", 0.125, 0.125, 0.3058], ["As", 0.375, 0.375, 0.3058], ["As", 0.125, 0.625, 0.3058], ["As", 0.375, 0.875, 0.3058], ["As", 0.625, 0.125, 0.3058], ["As", 0.875, 0.375, 0.3058], ["As", 0.625, 0.625, 0.3058], ["As", 0.875, 0.875, 0.3058], ["Ga", 0.0, 0.0, 0.2621], ["Ga", 0.25, 0.25, 0.2621], ["Ga", 0.0, 0.5, 0.2621], ["Ga", 0.25, 0.75, 0.2621], ["Ga", 0.5, 0.0, 0.2621], ["Ga", 0.75, 0.25, 0.2621], ["Ga", 0.5, 0.5, 0.2621], ["Ga", 0.75, 0.75, 0.2621], ["As", 0.125, 0.375, 0.2184], ["As", 0.375, 0.125, 0.2184], ["As", 0.125, 0.875, 0.2184], ["As", 0.375, 0.625, 0.2184], ["As", 0.625, 0.375, 0.2184], ["As", 0.875, 0.125, 0.2184], ["As", 0.625, 0.875, 0.2184], ["As", 0.875, 0.625, 0.2184], ["Ga", 0.0, 0.25, 0.1747], ["Ga", 0.25, 0.0, 0.1747], ["Ga", 0.0, 0.75, 0.1747], ["Ga", 0.25, 0.5, 0.1747], ["Ga", 0.5, 0.25, 0.1747], ["Ga", 0.75, 0.0, 0.1747], ["Ga", 0.5, 0.75, 0.1747], ["Ga", 0.75, 0.5, 0.1747], ["As", 0.125, 0.125, 0.131], ["As", 0.375, 0.375, 0.131], ["As", 0.125, 0.625, 0.131], ["As", 0.375, 0.875, 0.131], ["As", 0.625, 0.125, 0.131], ["As", 0.875, 0.375, 0.131], ["As", 0.625, 0.625, 0.131], ["As", 0.875, 0.875, 0.131], ["Ga", 0.9961, 0.0005, 0.0854], ["Ga", 0.2554, 0.247, 0.0868], ["Ga", 0.9996, 0.5003, 0.0878], ["Ga", 0.2501, 0.751, 0.0869], ["Ga", 0.5012, 0.9974, 0.0884], ["Ga", 0.7505, 0.249, 0.0849], ["Ga", 0.5011, 0.4949, 0.0873], ["Ga", 0.7466, 0.7586, 0.0881], ["As", 0.1246, 0.3703, 0.045], ["As", 0.3878, 0.1224, 0.0438], ["As", 0.1216, 0.8723, 0.0422], ["As", 0.3782, 0.6224, 0.0436], ["As", 0.6173, 0.3675, 0.0416], ["As", 0.8701, 0.1222, 0.0368], ["As", 0.6223, 0.8816, 0.041], ["As", 0.871, 0.6314, 0.0483], ["Ga", 0.0215, 0.2327, 0.9988], ["Ga", 0.2462, 0.0085, 0.0048], ["Ga", 0.0054, 0.7288, 0.0021], ["Ga", 0.2365, 0.5092, 0.0034], ["Ga", 0.4979, 0.2442, 0.9922], ["Ga", 0.7144, 0.0246, 0.9919], ["Ga", 0.5321, 0.719, 0.0031], ["Ga", 0.749, 0.5034, 0.0074], ["O", 0.9296, 0.6389, 0.5279], ["Ga", 0.0356, 0.9381, 0.5404], ["Ga", 0.9517, 0.5884, 0.7236], ["O", 0.107, 0.7942, 0.5435], ["N", 0.3046, 0.6117, 0.7793], ["Ga", 0.3844, 0.4241, 0.9174], ["Ga", 0.4163, 0.7495, 0.7675], ["Ga", 0.8561, 0.5828, 0.5757], ["N", 0.2052, 0.7458, 0.9116], ["O", 0.2948, 0.402, 0.8672], ["O", 0.1269, 0.2481, 0.699], ["Ga", 0.308, 0.0289, 0.9032], ["O", 0.9235, 0.8319, 0.8767], ["Ga", 0.8544, 0.7657, 0.5055], ["Ga", 0.2035, 0.0956, 0.6917], ["N", 0.0559, 0.1902, 0.8507], ["Ga", 0.3515, 0.808, 0.9262], ["O", 0.4357, 0.4179, 0.7769], ["Ga", 0.9534, 0.4979, 0.8125], ["O", 0.3831, 0.3612, 0.4569], ["O", 0.2981, 0.0968, 0.6427], ["Ga", 0.6109, 0.6186, 0.5056], ["Ga", 0.5909, 0.1497, 0.8159], ["N", 0.5022, 0.5948, 0.6189], ["Ga", 0.7203, 0.3852, 0.8576], ["O", 0.1853, 0.9634, 0.8737], ["O", 0.091, 0.5494, 0.692], ["Ga", 0.6228, 0.6757, 0.5872], ["Ga", 0.2253, 0.25, 0.9499], ["O", 0.8726, 0.8729, 0.5484], ["Ga", 0.1018, 0.6174, 0.5264], ["Ga", 0.9471, 0.0456, 0.6316], ["Ga", 0.3625, 0.01, 0.7598], ["Ga", 0.8636, 0.1313, 0.5187], ["O", 0.633, 0.1592, 0.9629], ["Ga", 0.896, 0.6808, 0.9039], ["O", 0.7026, 0.5806, 0.55], ["O", 0.2439, 0.2089, 0.5698], ["O", 0.9699, 0.0246, 0.495], ["Ga", 0.2347, 0.0515, 0.5899], ["O", 0.7721, 0.671, 0.6153], ["O", 0.6271, 0.1244, 0.4595], ["Ga", 0.1411, 0.6077, 0.9312], ["O", 0.8276, 0.9263, 0.6308], ["N", 0.3702, 0.879, 0.803], ["O", 0.8695, 0.4218, 0.9843], ["O", 0.5221, 0.4945, 0.905], ["O", 0.5602, 0.6496, 0.7653], ["Ga", 0.8039, 0.7767, 0.6565], ["O", 0.6432, 0.6103, 0.981], ["O", 0.9161, 0.9592, 0.8026], ["Ga", 0.5945, 0.931, 0.7008], ["O", 0.6275, 0.988, 0.8233], ["Ga", 0.0647, 0.6685, 0.6521], ["Ga", 0.7442, 0.4194, 0.7031], ["Ga", 0.3028, 0.8293, 0.6792], ["O", 0.7001, 0.3978, 0.6477], ["Ga", 0.7579, 0.9628, 0.7865], ["Ga", 0.4766, 0.9147, 0.5998], ["O", 0.6195, 0.8438, 0.5852], ["O", 0.3221, 0.8322, 0.4731], ["Ga", 0.0341, 0.0945, 0.8042], ["O", 0.4813, 0.7336, 0.9473], ["Ga", 0.8629, 0.9476, 0.917], ["O", 0.7853, 0.5783, 0.7153], ["Ga", 0.8409, 0.3188, 0.6206], ["O", 0.526, 0.0656, 0.603], ["O", 0.9414, 0.7293, 0.6818], ["Ga", 0.0885, 0.862, 0.9068], ["O", 0.6548, 0.5121, 0.8303], ["O", 0.0163, 0.9989, 0.9284], ["Ga", 0.9407, 0.7919, 0.8112], ["Ga", 0.3972, 0.5871, 0.5702], ["O", 0.1121, 0.6118, 0.9885], ["O", 0.0118, 0.5989, 0.6051], ["O", 0.8801, 0.6385, 0.835], ["Ga", 0.5871, 0.1186, 0.5166], ["O", 0.9629, 0.1854, 0.7647], ["O", 0.2763, 0.1828, 0.8977], ["O", 0.1591, 0.2443, 0.4734], ["O", 0.0264, 0.0603, 0.6807], ["O", 0.4479, 0.3082, 0.6331], ["O", 0.2368, 0.313, 0.7973], ["N", 0.1336, 0.6199, 0.47], ["O", 0.6796, 0.388, 0.7543], ["Ga", 0.9316, 0.4053, 0.934], ["Ga", 0.2788, 0.4693, 0.8145], ["O", 0.2567, 0.4991, 0.9451], ["Ga", 0.8404, 0.3019, 0.7714], ["Ga", 0.9749, 0.1991, 0.7075], ["O", 0.7091, 0.7226, 0.4802], ["O", 0.9641, 0.7668, 0.9482], ["Ga", 0.0016, 0.1524, 0.9024], ["O", 0.1913, 0.7693, 0.641], ["Ga", 0.1602, 0.3981, 0.6815], ["Ga", 0.3726, 0.5292, 0.73], ["N", 0.8205, 0.265, 0.7079], ["O", 0.1123, 0.5248, 0.8207], ["O", 0.7975, 0.2583, 0.494], ["Ga", 0.328, 0.9345, 0.5141], ["Ga", 0.4648, 0.1454, 0.6461], ["O", 0.2443, 0.6322, 0.567], ["Ga", 0.7079, 0.6689, 0.8404], ["O", 0.4453, 0.1516, 0.7919], ["O", 0.9894, 0.2226, 0.5402], ["Ga", 0.5036, 0.8846, 0.8407], ["O", 0.3345, 0.1447, 0.7252], ["O", 0.163, 0.1392, 0.9868], ["O", 0.1798, 0.0326, 0.788], ["O", 0.0681, 0.0067, 0.5939], ["O", 0.7426, 0.9213, 0.9505], ["Ga", 0.1434, 0.188, 0.5229], ["O", 0.4691, 0.0101, 0.4981], ["O", 0.7376, 0.6475, 0.8988], ["N", 0.3281, 0.9106, 0.5739], ["O", 0.8444, 0.1601, 0.6147], ["O", 0.296, 0.3977, 0.7139], ["Ga", 0.4586, 0.3691, 0.508], ["N", 0.6564, 0.7765, 0.688], ["O", 0.7823, 0.3568, 0.9092], ["O", 0.4288, 0.9258, 0.8897], ["O", 0.8547, 0.3687, 0.8252], ["O", 0.002, 0.6906, 0.7642], ["O", 0.1865, 0.027, 0.5257], ["O", 0.246, 0.942, 0.7123], ["Ga", 0.0627, 0.4411, 0.5992], ["Ga", 0.3217, 0.3312, 0.5952], ["Ga", 0.5934, 0.6228, 0.9255], ["O", 0.1077, 0.788, 0.8217], ["O", 0.9226, 0.4379, 0.47], ["O", 0.382, 0.4308, 0.5548], ["O", 0.632, 0.242, 0.8622], ["Ga", 0.3526, 0.2731, 0.7598], ["Ga", 0.7508, 0.9403, 0.5794], ["Ga", 0.7073, 0.1471, 0.7204], ["Ga", 0.1472, 0.6598, 0.7891], ["O", 0.8838, 0.8387, 0.4548], ["O", 0.2113, 0.4156, 0.6258], ["Ga", 0.5803, 0.4882, 0.7805], ["O", 0.4963, 0.6819, 0.54], ["N", 0.3794, 0.3083, 0.9596], ["O", 0.7263, 0.061, 0.5415], ["O", 0.984, 0.3681, 0.6426], ["O", 0.5708, 0.7441, 0.8506], ["O", 0.0815, 0.4506, 0.5429], ["Ga", 0.9366, 0.3736, 0.5197], ["O", 0.306, 0.9527, 0.9546], ["O", 0.7333, 0.9853, 0.7298], ["Ga", 0.2042, 0.2592, 0.851], ["O", 0.5735, 0.0985, 0.6881], ["O", 0.7625, 0.7843, 0.7863], ["Ga", 0.6989, 0.7051, 0.7395], ["O", 0.4472, 0.8451, 0.6515], ["O", 0.7186, 0.1663, 0.7799], ["O", 0.3746, 0.698, 0.7071], ["O", 0.5182, 0.5185, 0.6965], ["Ga", 0.7106, 0.2043, 0.9145], ["Ga", 0.5399, 0.4445, 0.6443], ["Ga", 0.2163, 0.9082, 0.8221], ["N", 0.0443, 0.2791, 0.9407], ["O", 0.4802, 0.9005, 0.738], ["Ga", 0.5131, 0.6845, 0.6707], ["O", 0.9936, 0.5458, 0.9099], ["O", 0.9401, 0.4497, 0.7575], ["O", 0.863, 0.4146, 0.5728], ["Ga", 0.2215, 0.7845, 0.5834], ["O", 0.5454, 0.4913, 0.4818], ["O", 0.523, 0.2506, 0.5352], ["O", 0.8354, 0.109, 0.9008]]}, "definitions": "The barrier for holes is the channel's valence edge less the insulator's, and that for electrons is the insulator's conduction edge less the channel's. By our own rule, the glass's valence edge passes over one filled level for every 20 anions, which in oxides usually puts it 0.2 to 0.7 eV under the highest, and with nitrogen can put it further. Its conduction edge passes over up to as many empty levels that are spread over fewer than ten atoms.", "run_times": ["r²SCAN and HSE06 on the channel's crystal in our DFT code (8 atoms): 46 s on 16 vCPUs (Intel Xeon).", "melt, quench and vibrations of the glass with PET-MAD, 6 runs (124 atoms): 2,705 to 3,780 s each on 4 vCPUs (AMD EPYC).", "r²SCAN relaxation of the glass in our DFT code, 6 runs (124 atoms): 162 to 2,187 s each on 16 vCPUs (AMD EPYC, Intel Xeon).", "levels of the glass in our DFT code, once with HSE06 and twice with dielectric-dependent PBE0, 6 runs (124 atoms): 413 to 1,172 s each on 16 vCPUs (AMD EPYC, Intel Xeon).", "melt and quench of the insulator on the channel with PET-MAD, 10 runs (257 atoms): 794 to 1,648 s each on 16 vCPUs (AMD EPYC, Intel Xeon).", "r²SCAN relaxation of the stack in our DFT code, 10 runs (257 atoms): 194 to 905 s each on 16 vCPUs (AMD EPYC, Intel Xeon)."]}